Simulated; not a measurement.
{"formula": "GeIrO4", "space_group": "Cmmm", "property": "Bader charges", "method": {"name": "r²SCAN, with Bader's analysis of the density", "program": "our DFT code", "known_error": "In our tests on over 100 crystals, our DFT code's and VASP's mean charges of an element differed by 0.01 e in the median, and by about 0.3 e at most, in perchlorates, where our DFT code's match a calculation with all the electrons."}, "notes": ["Sites are numbered by element in the order of the structure's list, and are given only where an element's atoms differ by 0.05 e or more.", "A Bader charge is not an oxidation state: in a salt it's usually smaller, and in an alloy it also counts how the atoms share the space.", "Our own script averages the atoms' charges, and gives any maximum of the density on a bond between two like atoms of a non-metal or metalloid to those atoms.", "Electrons between the atoms, as in an electride, count as an atom's unless the density has a maximum there.", "The values leave out spin–orbit coupling.", "The remaining notes are on the crystal's structure and ground state.", "Without a U, r²SCAN can turn an insulating oxide or halide with moments into a metal.", "The magnetic orders were compared without spin–orbit coupling, which is strong on Ir, and can change which is lowest.", "r²SCAN can give a metal moments that are too large, or that the real one lacks, and can choose the wrong order."], "caution": "The crystal's structure or ground state is in some doubt; see the notes after the results.", "structure": {"cell": {"a": 6.296, "b": 6.34, "c": 3.033}, "sites": [["Ge", "2a", 0, 0, 0], ["Ir", "2c", 0.5, 0, 0.5], ["O", "4g", 0.2986, 0, 0], ["O", "4j", 0, 0.1868, 0.5]], "relaxed_in": "r²SCAN", "starting_structure": "a calculated one from the Open Quantum Materials Database"}, "values": {"mean_charges_e": {"Ge": 2.53, "Ir": 1.87, "O": -1.1}, "charges_of_unlike_sites_e": {"O1": -1.04, "O2": -1.16}, "mean_basin_volumes_Å3": {"Ge": 6.4, "Ir": 11.7, "O": 10.6}}, "ground_state": {"method": "r²SCAN", "program": "our DFT code", "energy_above_hull_meV_per_atom": 99, "magnetic_order": "antiferromagnetic", "kind_of_order_is_decided_in_this_method": false}, "notes_on_the_results": {"notes": ["The remaining notes are on the crystal's structure and ground state.", "The magnetic order is undecided, since the lowest states are too close to rank with confidence.", "Spin–orbit coupling takes the ground state's density of states at the Fermi level from 0.24 to 0.31 per eV per atom."]}, "run_times": {"this_property": ["Our DFT code, r²SCAN single point with Bader charges (12 atoms, 720 k-points, spin-polarised): 38 s on 16 vCPUs (AMD EPYC)."]}}